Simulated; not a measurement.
{"formula": "Y2Si9B36C", "space_group": "Cm", "property": "relaxed structure and formation energy", "method": {"name": "r²SCAN", "program": "dft", "known_error": "On alloys and other crystals with few anions or none in our tests, it missed measured formation enthalpies by 0.05 eV per atom and volumes by 1.5% on average. Its competing phases and elements may have used one too. Put on one zero, their energies agreed within 0.13 meV per atom in nine of ten, but about one magnetic run in fifty ended in another state."}, "notes": ["A learned potential took the relaxation's first steps, and DFT finished it. No distortion of lower symmetry was looked for, except any that an order of spins or orbitals brings, so the crystal may be unstable against one.", "The hull is built from a list of measured and predicted phases of these elements, in the same method. Most of those were relaxed by a learned potential and then loosely by DFT, which in a few left the potential's cell as it was.", "In our tests the cohesive energies of 22 transition metals missed by 0.4 eV per atom on average, and a compound carries its elements' errors in proportion.", "A label such as Si1 counts that element's sites, in the structure's order.", "Our list of phases has no other structure of this formula, so none was compared.", "In an intermetallic compound, boride, carbide or silicide of a transition metal, the gap in r²SCAN can be too wide as well as too narrow."], "values": {"formation_energy_eV_per_atom": -0.23, "energy_above_hull_meV_per_atom": 0, "cohesive_energy_eV_per_atom": 6.08, "band_gap_eV": 1.33, "gap_is_direct": false, "least_direct_gap_eV": 1.58, "density_g_per_cm3": 2.85, "volume_Å3_per_atom": 10.11, "magnetic_order": "none", "dimensions_of_bonding": 3, "is_polar": true, "nearest_neighbours_Å": {"B–C": 1.62, "B–B": 1.69, "Si–C": 1.83, "Si–B": 1.95, "Si–Si": 2.35, "Y–B": 2.77}, "neighbours": {"Y": "12 B at 2.77 to 2.96 Å and 6 Si (4 at 2.86 to 2.89 and 2 at 3.30 to 3.34 Å)", "Si1 and Si4": "3 B at 2.03 to 2.11 Å, 1 Si at 2.39 to 2.40 Å and 2 Y at 2.86 Å", "Si2 and Si3": "4 Si at 2.35 to 2.40 Å and 2 Y at 3.30 to 3.34 Å", "Si5": "1 C at 1.83 Å and 3 B at 1.95 Å [SiCB₃ tetrahedron, angles 98 to 120°]", "Si6 and Si7": "3 B at 2.01 to 2.10 Å, 1 Si at 2.37 Å and 1 Y at 2.89 Å [SiB₃, with angles of 96 to 116°]", "B1": "5 B (1 at 1.75, 2 at 1.78 and 2 at 1.82 Å), 1 Si at 2.11 Å and 2 Y at 2.94 Å", "B2 and B9": "1 C at 1.62 to 1.63 Å and 5 B at 1.79 to 1.87 Å", "B3, B10, B15 and B16": "5 B at 1.74 to 1.83 Å and 1 Si at 1.95 to 2.02 Å", "B4": "5 B (2 at 1.80, 2 at 1.82 and 1 at 1.86 Å), 1 Si at 2.11 Å and 2 Y at 2.96 Å", "B5, B12, B17 and B20": "5 B at 1.74 to 1.82 Å, 1 Si at 2.03 to 2.10 Å and 1 Y at 2.79 to 2.93 Å", "B6": "6 B at 1.75 to 1.83 Å", "B7, B11 and B18": "6 B at 1.72 to 1.83 Å and 1 Y at 2.77 Å", "B8 and B13": "5 B at 1.77 to 1.87 Å, 1 Si at 2.05 to 2.08 Å and 1 Y at 2.82 to 2.94 Å", "B14": "6 B (1 at 1.79, 3 at 1.81 and 2 at 1.82 Å) and 1 Y at 2.77 Å", "B19": "6 B at 1.69 to 1.82 Å", "C": "3 B (1 at 1.62 and 2 at 1.63 Å) and 1 Si at 1.83 Å"}, "lowest_mixture_of_other_formulas": [{"formula": "YSi4B18C", "space_group": "C2/m", "share_of_atoms": 0.5, "formation_energy_eV_per_atom": -0.23, "structure_is_by_analogy": true}, {"formula": "SiB3", "space_group": "Imma", "share_of_atoms": 0.389, "formation_energy_eV_per_atom": -0.043, "structure_is_from": "the Materials Project"}, {"formula": "YB4", "space_group": "P4/mbm", "share_of_atoms": 0.104, "formation_energy_eV_per_atom": -0.66, "structure_is_from": "the Materials Project"}, {"formula": "Si", "share_of_atoms": 0.007}], "energy_above_that_mixture_meV_per_atom": -29}, "structure": {"cell": {"a": 12.477, "b": 10.099, "c": 7.993, "beta": 105.43}, "sites": [["Y", "4b", 0.0007, 0.2492, -0.0008], ["Si", "2a", 0.0134, 0, 0.8352], ["Si", "2a", 0.1779, 0, 0.0724], ["Si", "2a", 0.3191, 0, 0.9275], ["Si", "2a", 0.4868, 0, 0.1583], ["Si", "2a", 0.7955, 0, 0.4554], ["Si", "4b", 0.2121, 0.1946, 0.2446], ["Si", "4b", 0.2899, 0.1934, 0.7529], ["B", "2a", 0.6249, 0, 0.0536], ["B", "2a", 0.7328, 0, 0.7726], ["B", "2a", 0.7562, 0, 0.203], ["B", "2a", 0.872, 0, 0.9332], ["B", "4b", 0.0151, 0.1571, 0.6743], ["B", "4b", 0.0385, 0.0866, 0.4789], ["B", "4b", 0.0541, 0.3251, 0.6985], ["B", "4b", 0.0931, 0.2209, 0.376], ["B", "4b", 0.1035, 0.3709, 0.5159], ["B", "4b", 0.1328, 0.2069, 0.6053], ["B", "4b", 0.1397, 0.41, 0.8698], ["B", "4b", 0.215, 0.3552, 0.0794], ["B", "4b", 0.2833, 0.3567, 0.9081], ["B", "4b", 0.358, 0.4099, 0.1237], ["B", "4b", 0.3708, 0.1996, 0.3929], ["B", "4b", 0.4021, 0.3546, 0.4929], ["B", "4b", 0.4108, 0.214, 0.6248], ["B", "4b", 0.4472, 0.3216, 0.3019], ["B", "4b", 0.4631, 0.0837, 0.5218], ["B", "4b", 0.4901, 0.1515, 0.3272], ["C", "2a", 0.6836, 0, 0.564]], "relaxed_in": "r²SCAN", "before_relaxation": {"source": "a guess, made by putting other elements into another crystal's structure, and relaxing or resizing it with learned potentials", "space_group": "Cm", "cell": {"a": 12.46, "b": 10.126, "c": 7.987, "beta": 105.31}, "sites": [["Y", "4b", 0, 0.2489, 0], ["Si", "2a", 0.0146, 0, 0.837], ["Si", "2a", 0.1773, 0, 0.0726], ["Si", "2a", 0.3182, 0, 0.9281], ["Si", "2a", 0.4847, 0, 0.1561], ["Si", "2a", 0.7962, 0, 0.4547], ["Si", "4b", 0.2126, 0.1931, 0.2444], ["Si", "4b", 0.2893, 0.1919, 0.7531], ["B", "2a", 0.6234, 0, 0.054], ["B", "2a", 0.7333, 0, 0.7744], ["B", "2a", 0.7564, 0, 0.2013], ["B", "2a", 0.8731, 0, 0.9331], ["B", "4b", 0.0157, 0.1568, 0.6754], ["B", "4b", 0.0391, 0.0867, 0.479], ["B", "4b", 0.0541, 0.3248, 0.6991], ["B", "4b", 0.093, 0.2212, 0.3749], ["B", "4b", 0.1036, 0.3702, 0.5157], ["B", "4b", 0.1329, 0.2067, 0.6045], ["B", "4b", 0.1395, 0.4092, 0.8708], ["B", "4b", 0.2143, 0.3549, 0.0794], ["B", "4b", 0.2838, 0.3564, 0.909], ["B", "4b", 0.3582, 0.4093, 0.123], ["B", "4b", 0.3702, 0.1996, 0.3935], ["B", "4b", 0.4027, 0.3538, 0.4927], ["B", "4b", 0.4107, 0.214, 0.6263], ["B", "4b", 0.4472, 0.3217, 0.3014], ["B", "4b", 0.463, 0.0838, 0.521], ["B", "4b", 0.4892, 0.1515, 0.3257], ["C", "2a", 0.6834, 0, 0.5647]]}}, "notes_on_the_results": {"notes": ["The formation energy is relative to hcp Y (ferromagnetic in r²SCAN, unlike the real metal; the moments lower it by about 40 meV per atom), diamond Si, α-rhombohedral B and graphite.", "The relaxed crystal is itself among the listed phases, one built by analogy with a form of Dy₂Si₉B₃₆C.", "No moments survive from a start with parallel spins.", "The band gap is indirect, from the zone-boundary point k = (0, 0, 0.5) to Γ. The least direct gap lies at Γ. Here k is in the reciprocal axes of the conventional cell."]}, "run_times": {"relaxation_and_ground_state": ["The learned potential PET-MAD, first guess at the structure, which DFT may not use (48 atoms): 13 s on 4 vCPUs (AMD EPYC).", "r²SCAN single point, 2 runs (48 atoms): 18 s (24 k-points, spin-polarised) and 29 s (90 k-points) on 16 vCPUs (AMD EPYC).", "r²SCAN relaxation (48 atoms, 24 k-points, 5 steps): 15 s on 16 vCPUs (AMD EPYC).", "r²SCAN single point with band energies, 2 runs (48 atoms, 24 k-points): 23 s (bands at 68 k-points) and 31 s (bands at 43 k-points) on 16 vCPUs (AMD EPYC).", "Together these used 32 vCPU-minutes."]}}